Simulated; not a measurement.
{"formula": "BPO4", "space_group": "I-4", "property": "relaxed structure and ground state", "method": {"name": "revPBE+D3", "program": "dft", "in_general": "The crystal is relaxed with density functional theory in a plane-wave PAW code, using revPBE+D3, with spin. That is revPBE, a GGA functional, with the D3(BJ) correction for dispersion forces. DFT starts from a learned potential's guess (PET-MAD or PET-OMat) where that lies near the starting structure, and from the starting structure too where the guess goes far. A few collinear magnetic orders are tried wherever a moment survives, and the relaxation keeps the starting symmetry unless such an order lowers it. All this is at 0 K, for perfectly ordered crystals, without zero-point energy, spin–orbit coupling or a Hubbard U."}, "structure": {"cell": {"a": 4.328, "c": 6.71}, "sites": [["B", "2a", 0, 0, 0], ["P", "2c", 0, 0.5, 0.25], ["O", "8g", 0.1477, 0.2405, 0.123]], "relaxed_in": "revPBE+D3", "starting_structure": "a measured one from the Crystallography Open Database", "before_relaxation": {"space_group": "I-4", "cell": {"a": 4.332, "c": 6.64}, "sites": [["B", "2a", 0, 0, 0], ["P", "2c", 0, 0.5, 0.25], ["O", "8g", 0.138, 0.24, 0.119]]}}, "values": {"volume_Å3_per_atom": 10.47, "density_g_per_cm3": 2.8, "formation_energy_eV_per_atom": -2.179, "band_gap_eV": 7.52, "least_direct_gap_eV": 7.82, "magnetic_order": "none"}, "measured": ["Measured at an unlisted temperature: a = 4.332 Å and c = 6.640 Å (Zeitschrift für Physikalische Chemie, Abteilung B: Chemie der Elementarprozesse, Aufbau der Materie 24, 215, 1934; COD 1010299). Cells that old were often given in kX units, and so may be 0.2% too short. The relaxed volume is 0.9% larger. In the measured cell, the relaxed fractional coordinates put every atom within 0.05 Å of its measured place."], "notes_on_the_results": {"notes": ["Relaxed BPO₄: space group I-4, 6 atoms in the primitive cell, 10.47 Å³ per atom, 2.80 g/cm³", "Neighbours: B has 4 O at 1.47 Å. P has 4 O at 1.55 Å. O has 1 B at 1.47 Å and 1 P at 1.55 Å (B–O–P 130°).", "Formation energy: −2.179 eV per atom, from α-rhombohedral B (space group R-3m), black P (space group Cmce; measured enthalpies usually start from red P or else from white P, which lies higher) and O₂ molecules.", "Magnetism: no moments survive from a start with parallel spins.", "Band gap (revPBE+D3): 7.52 eV, indirect, from the zone-boundary point k = (0, 0, 1) to Γ. The least direct gap is 7.82 eV, at Γ. Here k is in the reciprocal axes of the conventional cell."]}, "run_times": {"this_calculation": ["revPBE+D3 single point, 2 runs (6 atoms): 2 s (576 k-points) and 5 s (144 k-points, spin-polarised) on 4 vCPUs (AMD EPYC).", "revPBE+D3 relaxation (6 atoms, 144 k-points, 7 steps): 7 s on 4 vCPUs (AMD EPYC).", "revPBE+D3 single point with band energies, 3 runs (6 atoms, 144 k-points): from 1 s (bands at 15 k-points) to 3 s (bands at 126 k-points) on 4 vCPUs (AMD EPYC), summing to 6 s.", "s-dftd3, D3 dispersion energies at several volumes (6 atoms): 1 s on 4 vCPUs (AMD EPYC).", "Together these used 84 vCPU-seconds."]}}